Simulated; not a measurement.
{"material": "amorphous ZrO₂", "defect": "Ir in place of Zr", "method": "These results are calculated by density functional theory, in the hybrid HSE06 unless a key names another functional. The film is modelled by 6 periodic cells, with no surface, which were chosen from 12 for a low energy and a wide gap. First the learned potential PET-MAD-S 1.6 quenched them from the melt at about 70 K/ps, with springs to keep hot anions from pairing. r²SCAN then aged each by keeping whichever of over 100 local disturbances lowered it, and r²SCAN+rVV10 relaxed it to zero stress. Plain r²SCAN then relaxed its atoms once more. Each site is a random Zr atom of a cell. The film only relaxes about the defect, and isn't melted or annealed with it, so an impurity that was there during growth may be bonded otherwise. Our plane-wave PAW DFT code relaxed each charge at fixed volume and spin, first in r²SCAN (500 eV) from distorted starts and from the neighbouring charges' structures, and then in HSE06 (450 eV) from the best of those, at Γ. Spin–orbit coupling and zero-point motion are left out. Charged cells have Kumagai and Oba's correction, and vertical levels that of Gake et al., both in our own code, with the film's dielectric constants from perturbation theory in r²SCAN, at Γ in one to three of its cells. A carrier that is trapped away from the defect gets a point charge of its own, even in a neutral cell. With a distant carrier the correction is rough, and can be off by more than the error stated below.", "known_error": "In our tests, mostly on vacancies, H and main-group guests in oxides and nitrides, a site's thermodynamic level in HSE06 moved by 0.05 eV in VASP at the same structures (root mean square), by 0.2 in a cell four times as large, and by 0.2 with 60% more starts, which moved a mean of six sites by 0.1. Most hardly moved, and a few by 1 eV or more. Those starts moved HSE06's vertical levels by 0.4 eV, and formation energies in both HSE06 and r²SCAN by 0.2, apart from two sites in Si₃N₄. Where we compared them, HSE06's gaps of such cells lay from about 1.5 eV under measured ones (SiO₂ and AlN) to about 1 over (Nb₂O₅), so whether a level near an edge is in a real film's gap isn't settled.", "check_against_measurements": "In HSE06, eleven vertical levels in amorphous oxides were 0.9 eV from measured absorption, photoemission and detrapping energies (root mean square), which misses our bar of 0.6, though an absorption also has the attraction that these leave out. The error in a change was 1.2 eV, against 2.1 for predicting none. HSE06's thermodynamic levels in two silicate glasses failed against redox potentials in melts: under 80% of pairs were in order, and changes were worse than predicting none. A melt compensates each charge and these cells don't, and the errors follow the defect's charge, by about 1 eV for each unit.", "definitions": "A level is the Fermi level at which two relaxed charges are equal in energy, whatever barrier lies between them. A vertical level keeps the atoms of its first charge, and has no attraction between electron and hole. Each method's edges are its own highest filled and lowest empty levels of the same cell with nothing added. They can be tail states, and they and the film's own traps can lie on the miscoordinated atoms that a fast quench leaves. U is the level at which a charge gains an electron less that at which it loses one. It is given only at sites where every carrier is on or beside the defect, and the spin on the Ir changes in both steps with no bond between anions made or broken, so its mean needn't be the difference of the mean levels. A carrier counts as spread if under about half of it lies in a sphere of 15 atoms' volume. So small a cell can't hold a shallow, hydrogen-like state. A state with no unpaired electron is spin-restricted. Each method has its own state of each charge, which is the lowest that it found, except that one with a spread carrier has to be 0.7 eV lower to count, and one with a carrier trapped elsewhere 0.5 eV. Charges that weren't tried can be lower, as the film itself can trap further carriers. A bond is any contact within 0.45 Å of the covalent radii's sum that no third atom bridges at over 80°. But two cations, or two anions, that have two N or O neighbours in common count as bonded only if they share a filled orbital near the gap. Formation energies have the Fermi level at the method's own valence edge, and exchange atoms with fcc Ir and ω-Zr. They leave out what the glass itself gained, where undoing the defect shows a gain. If the Ir held all the change, its formal valence would be the charge plus 4.", "charges_tried": ["+1", "0", "−1", "−2", "−3"], "sites": 6, "levels": [{"charges": "+1/0", "above_valence_edge_in_hse06_ev": {"mean": 1.86, "standard_deviation": 0.33, "sites": 6}, "below_conduction_edge_in_hse06_ev": {"mean": 3.34, "standard_deviation": 0.28, "sites": 6}, "above_valence_edge_by_site_in_hse06_ev": [2.4, 1.76, 1.96, 1.41, 1.7, 1.96], "above_valence_edge_in_r2scan_ev": {"mean": 1.25, "standard_deviation": 0.26, "sites": 6}}, {"charges": "0/−1", "above_valence_edge_in_hse06_ev": {"mean": 2.42, "standard_deviation": 0.36, "sites": 6}, "below_conduction_edge_in_hse06_ev": {"mean": 2.79, "standard_deviation": 0.27, "sites": 6}, "above_valence_edge_by_site_in_hse06_ev": [2.2, 2.69, 2.46, 1.82, 2.59, 2.78], "above_valence_edge_in_r2scan_ev": {"mean": 1.79, "standard_deviation": 0.28, "sites": 6}}, {"charges": "−1/−2", "above_valence_edge_in_hse06_ev": {"mean": 3.58, "standard_deviation": 0.48, "sites": 6}, "below_conduction_edge_in_hse06_ev": {"mean": 1.63, "standard_deviation": 0.51, "sites": 6}, "above_valence_edge_by_site_in_hse06_ev": [3.1, 3.96, 4.21, 3.6, 3.61, 2.97], "above_valence_edge_in_r2scan_ev": {"mean": 2.74, "standard_deviation": 0.42, "sites": 6}}, {"charges": "−2/−3", "above_valence_edge_in_hse06_ev": {"mean": 3.49, "standard_deviation": 0.56, "sites": 6}, "below_conduction_edge_in_hse06_ev": {"mean": 1.72, "standard_deviation": 0.49, "sites": 6}, "above_valence_edge_by_site_in_hse06_ev": [3.89, 3.63, 4.08, 2.48, 3.51, 3.34], "above_valence_edge_in_r2scan_ev": {"mean": 2.68, "standard_deviation": 0.53, "sites": 6}}, {"charges": "+1/−1", "above_valence_edge_in_hse06_ev": {"mean": 2.14, "standard_deviation": 0.27, "sites": 6}, "below_conduction_edge_in_hse06_ev": {"mean": 3.07, "standard_deviation": 0.18, "sites": 6}, "above_valence_edge_by_site_in_hse06_ev": [2.3, 2.23, 2.21, 1.61, 2.14, 2.37], "above_valence_edge_in_r2scan_ev": {"mean": 1.52, "standard_deviation": 0.22, "sites": 6}}, {"charges": "−1/−3", "above_valence_edge_in_hse06_ev": {"mean": 3.53, "standard_deviation": 0.41, "sites": 6}, "below_conduction_edge_in_hse06_ev": {"mean": 1.68, "standard_deviation": 0.38, "sites": 6}, "above_valence_edge_by_site_in_hse06_ev": [3.5, 3.79, 4.15, 3.04, 3.56, 3.15], "above_valence_edge_in_r2scan_ev": {"mean": 2.71, "standard_deviation": 0.4, "sites": 6}}], "vertical_levels": [{"from_charge": "+1", "to_charge": "0", "above_valence_edge_in_hse06_ev": {"mean": 3.04, "standard_deviation": 0.42, "sites": 6}, "below_conduction_edge_in_hse06_ev": {"mean": 2.17, "standard_deviation": 0.48, "sites": 6}, "above_valence_edge_by_site_in_hse06_ev": [3.72, 2.65, 2.94, 3.34, 2.61, 2.97]}, {"from_charge": "0", "to_charge": "+1", "above_valence_edge_in_hse06_ev": {"mean": 0.85, "standard_deviation": 0.3, "sites": 6}, "below_conduction_edge_in_hse06_ev": {"mean": 4.36, "standard_deviation": 0.21, "sites": 6}, "above_valence_edge_by_site_in_hse06_ev": [1.2, 0.91, 0.92, 0.31, 0.81, 0.95]}, {"from_charge": "0", "to_charge": "−1", "above_valence_edge_in_hse06_ev": {"mean": 3.49, "standard_deviation": 0.24, "sites": 6}, "below_conduction_edge_in_hse06_ev": {"mean": 1.72, "standard_deviation": 0.14, "sites": 6}, "above_valence_edge_by_site_in_hse06_ev": [3.82, 3.61, 3.39, 3.11, 3.58, 3.44]}, {"from_charge": "−1", "to_charge": "0", "above_valence_edge_in_hse06_ev": {"mean": 1.39, "standard_deviation": 0.32, "sites": 6}, "below_conduction_edge_in_hse06_ev": {"mean": 3.82, "standard_deviation": 0.24, "sites": 6}, "above_valence_edge_by_site_in_hse06_ev": [1.23, 1.78, 1.53, 0.87, 1.6, 1.32]}, {"from_charge": "−1", "to_charge": "−2", "above_valence_edge_in_hse06_ev": {"mean": 4.05, "standard_deviation": 0.1, "sites": 2}, "below_conduction_edge_in_hse06_ev": {"mean": 1.21, "standard_deviation": 0.07, "sites": 2}, "above_valence_edge_by_site_in_hse06_ev": [4.11, null, null, null, null, 3.98], "notes_on_hse06": ["At 4 of the 6 sites there is no value, as a carrier lay away from the defect, the orbital nearest the gap wasn't the defect's, the changed state wasn't found on it, or a calculation failed. The mean leaves such sites out."]}, {"from_charge": "−2", "to_charge": "−1", "above_valence_edge_in_hse06_ev": {"mean": 2.03, "standard_deviation": 0.16, "sites": 6}, "below_conduction_edge_in_hse06_ev": {"mean": 3.18, "standard_deviation": 0.15, "sites": 6}, "above_valence_edge_by_site_in_hse06_ev": [2.18, 2.27, 1.99, 1.93, 1.82, 2.0]}, {"from_charge": "−2", "to_charge": "−3", "above_valence_edge_in_hse06_ev": {"mean": 4.76, "standard_deviation": 0.23, "sites": 6}, "below_conduction_edge_in_hse06_ev": {"mean": 0.44, "standard_deviation": 0.28, "sites": 6}, "above_valence_edge_by_site_in_hse06_ev": [4.77, 5.04, 4.49, 5.04, 4.59, 4.67], "notes_on_hse06": ["At 1 of the 6 sites it lies within the conduction band."]}, {"from_charge": "−3", "to_charge": "−2", "above_valence_edge_in_hse06_ev": {"mean": 2.49, "standard_deviation": 0.47, "sites": 6}, "below_conduction_edge_in_hse06_ev": {"mean": 2.72, "standard_deviation": 0.37, "sites": 6}, "above_valence_edge_by_site_in_hse06_ev": [3.01, 2.69, 2.67, 1.63, 2.53, 2.39]}], "u_by_charge_in_hse06_ev": {"0": {"mean": 0.56, "standard_deviation": 0.43, "sites": 6}, "−1": {"mean": 1.15, "standard_deviation": 0.6, "sites": 6}, "−2": {"mean": -0.09, "standard_deviation": 0.65, "sites": 6}}, "states_in_hse06": [{"charge": "+1", "sites_by_where_its_carriers_lie": {"on or beside the defect": 6}, "sites_where_it_is_the_lowest_of_the_charges_tried_somewhere_in_the_gap": 6, "sites_by_unpaired_electrons": {"2": 4, "0": 2}, "sites_by_element_with_most_spin": {"Ir": 4}, "spin_on_the_added_Ir_where_the_state_has_unpaired_electrons": {"mean": 1.16, "standard_deviation": 0.02, "sites": 4}, "bonds_of_the_added_Ir": {"O": {"mean_number": 6.2, "mean_length_angstrom": 2.0}}, "formation_energy_in_r2scan_ev": {"mean": 8.73, "standard_deviation": 0.64, "sites": 6}}, {"charge": "0", "sites_by_where_its_carriers_lie": {"on or beside the defect": 6}, "sites_where_it_is_the_lowest_of_the_charges_tried_somewhere_in_the_gap": 5, "sites_by_unpaired_electrons": {"1": 6}, "sites_by_element_with_most_spin": {"Ir": 6}, "spin_on_the_added_Ir_where_the_state_has_unpaired_electrons": {"mean": 0.65, "standard_deviation": 0.02, "sites": 6}, "bonds_of_the_added_Ir": {"O": {"mean_number": 6.0, "mean_length_angstrom": 2.03}}, "formation_energy_in_r2scan_ev": {"mean": 9.98, "standard_deviation": 0.56, "sites": 6}}, {"charge": "−1", "sites_by_where_its_carriers_lie": {"on or beside the defect": 6}, "sites_where_it_is_the_lowest_of_the_charges_tried_somewhere_in_the_gap": 6, "sites_by_unpaired_electrons": {"0": 4, "2": 2}, "sites_by_element_with_most_spin": {"Ir": 2}, "spin_on_the_added_Ir_where_the_state_has_unpaired_electrons": {"mean": 1.4, "standard_deviation": 0.04, "sites": 2}, "bonds_of_the_added_Ir": {"O": {"mean_number": 5.3, "mean_length_angstrom": 2.04}}, "formation_energy_in_r2scan_ev": {"mean": 11.77, "standard_deviation": 0.5, "sites": 6}}, {"charge": "−2", "sites_by_where_its_carriers_lie": {"on or beside the defect": 6}, "sites_where_it_is_the_lowest_of_the_charges_tried_somewhere_in_the_gap": 2, "sites_by_unpaired_electrons": {"1": 6}, "sites_by_element_with_most_spin": {"Ir": 6}, "spin_on_the_added_Ir_where_the_state_has_unpaired_electrons": {"mean": 0.76, "standard_deviation": 0.05, "sites": 6}, "bonds_of_the_added_Ir": {"O": {"mean_number": 4.3, "mean_length_angstrom": 2.05}, "Zr": {"mean_number": 0.2, "mean_length_angstrom": 3.18}}, "formation_energy_in_r2scan_ev": {"mean": 14.51, "standard_deviation": 0.37, "sites": 6}}, {"charge": "−3", "sites_by_where_its_carriers_lie": {"on or beside the defect": 6}, "sites_where_it_is_the_lowest_of_the_charges_tried_somewhere_in_the_gap": 6, "sites_by_unpaired_electrons": {"0": 5, "2": 1}, "sites_by_element_with_most_spin": {"Ir": 1}, "spin_on_the_added_Ir_where_the_state_has_unpaired_electrons": {"mean": 1.36, "sites": 1}, "bonds_of_the_added_Ir": {"O": {"mean_number": 4.0, "mean_length_angstrom": 2.06}, "Zr": {"mean_number": 0.5, "mean_length_angstrom": 2.66}}, "formation_energy_in_r2scan_ev": {"mean": 17.19, "standard_deviation": 0.69, "sites": 6}}], "film": {"cells": 6, "atoms_in_a_cell": {"O": 72, "Zr": 36}, "atoms_of_all_its_cells_by_number_of_bonds_in_r2scan": {"O": {"2": 12, "3": 262, "4": 156, "5": 2}, "Zr": {"5": 6, "6": 79, "7": 109, "8": 21, "9": 1}}, "density_in_r2scan_rvv10_g_per_cm3": 5.51, "static_dielectric_constant_in_r2scan": 21.55, "electronic_dielectric_constant_in_r2scan": 4.72, "gap_in_hse06_ev": 5.21, "gap_in_r2scan_ev": 4.05, "cells_found_to_trap_one_hole_stably_with_nothing_added_in_hse06": "6 of 6", "level_of_that_hole_above_valence_edge_in_hse06_ev": {"mean": 0.97, "standard_deviation": 0.06, "sites": 6}, "cells_found_to_trap_one_electron_stably_with_nothing_added_in_hse06": "6 of 6", "level_of_that_electron_above_valence_edge_in_hse06_ev": {"mean": 4.61, "standard_deviation": 0.12, "sites": 6}}, "run_times": ["a batch of r²SCAN relaxations in our DFT code, 150 runs (108 atoms): 10 to 748 s each on 16 vCPUs (AMD EPYC, Intel Xeon).", "a batch of HSE06 relaxations in our DFT code, 49 runs (108 atoms): 42 to 723 s each on 16 vCPUs (AMD EPYC).", "a batch of HSE06 single points in our DFT code, 6 runs (108 atoms): 468 to 787 s each on 16 vCPUs (AMD EPYC)."]}